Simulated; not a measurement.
{"formula": "Pb2YbSbO6", "space_group": "C2/m", "property": "magnetic ground state among collinear orders", "method": {"name": "r²SCAN", "program": "dft", "known_error": "On compounds of Ce, Yb and the actinides in our tests, it told rightly whether a magnet has a net moment or is an antiferromagnet in 29 of 41, and gave moments to 30 of 43 that have no magnetic order. Its competing phases and elements may have used any of our builds. Put on one zero, their energies agreed within 0.13 meV per atom in nine of ten, but about one magnetic run in fifty ended in another state."}, "notes": ["The moments are spins alone, and a site's is that within a sphere whose radius is about 0.4 of its atom's shortest bond.", "The values with spin–orbit coupling rest on a further run, with no atom moved and the spins started along c. All the others leave it out.", "r²SCAN binds trivalent Yb too weakly, by about 0.6 eV for each Yb atom beyond its usual error, and divalent YbCl₂ by 0.4, in our tests against measurement. It also puts Yb's filled 4f levels too high, which narrows the gap of a compound of divalent Yb or closes it.", "Beside the open 4f shell of trivalent Ce, Eu or Yb, the gap in r²SCAN usually opens at the 4f levels, and was 4 to 8 times too narrow in our tests on five oxides.", "With spin–orbit coupling a gap in r²SCAN is usually too narrow, so it needn't be nearer the real one than the gap without."], "caution": "Some of these results are doubtful; see the notes after them.", "values": {"magnetic_order": "ferromagnetic", "kind_of_order_is_decided_in_this_method": false, "net_moment_μB_per_formula_unit": 1.0, "magnetisation_T": 0.083, "site_moments_μB": {"Yb": 0.93}, "with_spin_orbit": {"sizes_of_spin_moments_μB": {"Yb": 0.86}, "net_spin_moment_μB_per_formula_unit": 0.91}, "without_it_on_the_same_k_points": {"sizes_of_spin_moments_μB": {"Yb": 0.93}, "net_spin_moment_μB_per_formula_unit": 1.0}, "list_of_orders": [{"order": "spins opposed in half of the Yb–Yb pairs at 5.78 Å and half at 5.87 Å", "energy_meV_per_magnetic_atom": 0.0}, {"order": "spins opposed in none of the Yb–Yb pairs at 5.78 Å and all at 5.87 Å", "energy_meV_per_magnetic_atom": 0.0}, {"order": "parallel spins", "energy_meV_per_magnetic_atom": 0}, {"order": "spins opposed in 1/4 of the Yb–Yb pairs at 5.78 Å and 3/4 at 5.87 Å", "energy_meV_per_magnetic_atom": 0.0}, {"order": "spins opposed in all of the Yb–Yb pairs at 5.78 Å and all at 5.87 Å", "energy_meV_per_magnetic_atom": 0.2}]}, "structure": {"cell": {"a": 9.981, "b": 5.833, "c": 5.9, "beta": 124.92}, "sites": [["Pb", "4i", 0.2461, 0, 0.7254], ["Yb", "2a", 0, 0, 0], ["Sb", "2d", 0, 0.5, 0.5], ["O", "4i", 0.2645, 0, 0.1955], ["O", "8j", 0.0451, 0.2597, 0.3107]], "relaxed_in": "r²SCAN", "starting_structure": "a guess, made by putting other elements into another crystal's structure, and relaxing or resizing it with learned potentials"}, "ground_state": {"method": "r²SCAN", "program": "dft", "energy_above_hull_meV_per_atom": 19}, "notes_on_the_results": {"notes": ["By their coarse meshes of k-points, the list's energies can be several meV off.", "The lowest orders that were compared lie within 1 meV per magnetic atom of each other, so in this method the crystal would order only below about 10 K, if at all, unless other pairs of spins couple more strongly.", "Another structure of this formula, one built by analogy with a form of Pb₂TmSbO₆, in space group C2/c, lies 6 meV per atom below the crystal.", "The magnetic order is undecided, since the lowest states are too close to rank with confidence. One of them has opposed spins and no net moment, and the values are for another.", "This is the lowest state found from 11 collinear starts. The list's distances and energies, per Yb, are from rougher runs with fewer k-points, on the structure relaxed from parallel spins. With the full k-points, and relaxed only where that promised a gain, the best other state lies within 0.1 meV per Yb of it. The gap depends on the order: in r²SCAN and on the same k-points, another state, with opposed spins and no net moment, has a gap that is 0.06 eV wider. The list leaves out further states, from 0.0 up."]}}